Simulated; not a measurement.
{"formula": "Sc2Mn4Si3C3", "space_group": "C2/c", "property": "plasma frequency and Fermi velocity", "method": {"name": "r²SCAN", "program": "The DFT code and BoltzTraP2 26.3.1", "known_error": "In our tests on 28 metals, its plasma frequencies missed the measured ones by 13% in the median and were mostly too high, most of all in the magnets Fe and FeSn, at 1.7 and 2.6 times the measured."}, "notes": ["BoltzTraP2 interpolated the bands from 1530 irreducible k-points. The sums over the Fermi surface are at 300 K, without spin–orbit coupling. The plasma frequency is Drude's, unscreened. All electrons are taken to have one mean free path λ, which isn't calculated. Correlations that make electrons heavier are left out.", "These are the figures of the magnetic order that is given, and can change much with that order.", "The remaining notes are on the crystal's structure and ground state.", "r²SCAN can give a metal moments that are too large, or that the real one lacks, and can choose the wrong order."], "values": {"plasma_frequency_eV": 1.88, "rms_fermi_velocity_1e5_m_per_s": 2.27, "resistivity_times_mean_free_path_1e-16_ohm_m2": 34.8, "lowest_plasma_frequency_eV": 1.72, "highest_plasma_frequency_eV": 2.01, "resistivity_times_mean_free_path_along_best_axis_1e-16_ohm_m2": 30.5, "resistivity_times_mean_free_path_along_worst_axis_1e-16_ohm_m2": 38.9, "spin_polarisation_of_current_percent": 4}, "structure": {"cell": {"a": 8.829, "b": 5.136, "c": 12.788, "beta": 103.64}, "sites": [["Sc", "8f", 0.0441, 0.0835, 0.8838], ["Mn", "8f", 0.1097, 0.4101, 0.0833], ["Mn", "8f", 0.2259, 0.4177, 0.417], ["Si", "4e", 0, 0.4307, 0.25], ["Si", "8f", 0.2425, 0.1583, 0.25], ["C", "4c", 0.25, 0.25, 0], ["C", "8f", 0.0869, 0.2611, 0.5]], "relaxed_in": "r²SCAN", "starting_structure": "a calculated one from the Open Quantum Materials Database"}, "ground_state": {"method": "r²SCAN", "program": "dft", "energy_above_hull_meV_per_atom": 83, "magnetic_order": "ferrimagnetic", "kind_of_order_is_decided_in_this_method": false}, "notes_on_the_results": {"notes": ["The plasma frequency is 2.01 eV at 18° from [101], 1.88 along b and 1.72 at 3° from [10−1], with a root mean square of 1.88.", "The resistivity times λ is 30.5 × 10⁻¹⁶ Ω m² at 21° from [101], 36.1 along b and 38.9 along [10−1], with a harmonic mean of 34.8.", "The mean plasma frequency is 1.35 eV for the spin of the positive moments and 1.30 eV for the spin of the negative moments, which add in squares. In these sums the two spins have 0.13 and 0.17 states per eV and atom, with root-mean-square velocities of 2.48 and 2.09 × 10⁵ m/s. With one relaxation time, the current's spin polarisation is 4%, in favour of the spin of the positive moments.", "The remaining notes are on the crystal's structure and ground state.", "Its opposed Mn moments are equal, as in an antiferromagnet, and it counts as ferrimagnetic only because no symmetry relates their sites."]}, "run_times": {"this_property": ["r²SCAN single point with band energies, 11 runs (24 atoms, 300 k-points, spin-polarised): from 63 s (bands at 213 k-points) to 5.8 min (bands at 383 k-points) on 16 vCPUs, summing to 25 min.", "BoltzTraP2, band interpolation and Boltzmann transport, 4 runs (24 atoms, 16 bands): from 4 s (213 irreducible k-points) to 19 s (1,530 irreducible k-points) on 4 vCPUs (AMD EPYC), summing to 34 s.", "Together these used 6.6 vCPU-hours."]}}